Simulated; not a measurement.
{"formula": "GaTe", "space_group": "C2/m", "property": "effective masses", "method": {"name": "r²SCAN+rVV10 without spin–orbit coupling or phonons, as the bare bands' conductivity masses, averaged over each edge's carriers at 300 K", "program": "The DFT code and BoltzTraP2 26.3.1", "known_error": "In our tests against HSE06 with spin–orbit coupling, r²SCAN's mean masses were 8% off for the electrons of 12 semiconductors and 13% off for the holes of nine, which were mostly too light."}, "notes": ["The layers lie in the ab plane.", "A carrier's mass is the harmonic mean over directions.", "The distance to the next band is the least at one k-point, among the states within 0.1 eV of the edge.", "Spin–orbit coupling on its heavy atoms can change the masses markedly.", "Coordinates of k are in the reciprocal axes of the conventional cell.", "The remaining notes are on the crystal's structure and ground state.", "A crystal with this formula and space group has been made, but this one began from another, predicted structure, and needn't have the same arrangement of atoms.", "Without spin–orbit coupling, a narrow gap in r²SCAN+rVV10 of a compound of Sb, Te, Hg or Tl can be too wide as well as too narrow."], "values": {"electron_mass_mₑ": 0.37, "electron_masses_by_direction_mₑ": {"along b": 0.2, "at 9° from [101]": 0.4, "at 14° from [10−1]": 1.3}, "electron_mass_within_layers_mₑ": 0.31, "electron_density_of_states_mass_mₑ": 0.97, "effective_density_of_conduction_states_at_300_K_per_cm3": 2.4e+19, "conduction_bottom_at": "near k = (0.18, 0, 0.37)", "distance_to_the_next_conduction_band_eV": 0.85, "hole_mass_mₑ": 0.41, "hole_masses_by_direction_mₑ": {"at 10° from the normal to the bc plane": 0.18, "at 10° from c": 0.88, "along b": 1.7}, "hole_mass_within_layers_mₑ": 0.42, "hole_density_of_states_mass_mₑ": 0.81, "effective_density_of_valence_states_at_300_K_per_cm3": 1.8e+19, "valence_top_at": "zone-boundary point k = (1, 0, −0.5)", "distance_to_the_next_valence_band_eV": 1.2}, "measured": ["Measured on GaTe (monoclinic, C2/m): hole mass 1.34 m_e."], "structure": {"cell": {"a": 10.175, "b": 4.069, "c": 6.975, "beta": 114.9}, "sites": [["Ga", "4i", 0.129, 0, 0.047], ["Te", "4i", 0.2108, 0, 0.7238]], "relaxed_in": "r²SCAN+rVV10", "starting_structure": "a calculated one from the Alexandria database"}, "ground_state": {"method": "r²SCAN+rVV10", "program": "dft", "energy_above_hull_meV_per_atom": 89, "magnetic_order": "none"}, "notes_on_the_results": {"notes": ["The conduction band comes within 0.02 eV of its bottom at the zone-boundary point k = (0, 0, 0.5) too.", "The remaining notes are on the crystal's structure and ground state.", "The crystal lies 89 meV per atom above another structure of this formula, a measured one (COD 2107252) in space group C2/m too but with its atoms arranged differently."]}, "run_times": {"this_property": ["r²SCAN+rVV10 single point with band energies, 2 runs (4 atoms, 200 k-points): 8 s (bands at 2 k-points) and 13 s (bands at 113 k-points) on 4 vCPUs (AMD EPYC).", "r²SCAN+rVV10 single point with band energies, 4 runs (4 atoms, 200 k-points): from 5 s to 8 s (both of those: bands at 320 k-points) on 16 vCPUs (AMD EPYC), summing to 26 s.", "BoltzTraP2, band interpolation and Boltzmann transport (4 atoms, 2 bands, 610 irreducible k-points): 10 s on 4 vCPUs (AMD EPYC).", "Together these used 9.0 vCPU-minutes."]}}